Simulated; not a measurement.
{"formula": "CaFeGe2O6", "space_group": "P2_1/c", "property": "band gap", "method": {"name": "HSE06, without phonons or spin–orbit coupling", "program": "dft", "known_error": "In our tests on 44 magnetic insulators of 3d metals, HSE06 missed the measured gap, mostly an edge of absorption, by 0.7 eV on average, and was usually too wide."}, "notes": ["Coordinates of k are in the reciprocal axes of the conventional cell.", "The remaining notes are on the crystal's structure and ground state.", "r²SCAN+U can choose the wrong magnetic order, or give one to a crystal that really has none."], "caution": "The crystal's structure or ground state is in some doubt; see the notes after the results.", "structure": {"cell": {"a": 10.326, "b": 9.088, "c": 5.266, "beta": 104.85}, "sites": [["Ca", "4e", 0.225, 0.0501, 0.0353], ["Fe", "4e", 0.2648, 0.663, 0.0372], ["Ge", "4e", 0.0146, 0.1486, 0.4022], ["Ge", "4e", 0.4558, 0.1519, 0.6822], ["O", "4e", 0.0821, 0.525, 0.8522], ["O", "4e", 0.1049, 0.2449, 0.6898], ["O", "4e", 0.1463, 0.6715, 0.3089], ["O", "4e", 0.3611, 0.0083, 0.7445], ["O", "4e", 0.371, 0.6459, 0.74], ["O", "4e", 0.3983, 0.194, 0.3386]], "relaxed_in": "r²SCAN+U (U = 2.5 eV on Fe)", "starting_structure": "a calculated one from the Materials Project"}, "values": {"band_gap_eV": 2.3, "gap_type": "direct", "valence_top_at": "Γ", "conduction_bottom_at": "Γ", "least_direct_gap_eV": 2.3, "sizes_of_the_largest_moments_within_atomic_spheres_μB": {"Fe": 3.42}}, "measured": ["Measured on CaFe(GeO3)2 (C2/c): ordered moment 4.4 μB (for Fe, 4 K, neutron powder diffraction)."], "ground_state": {"method": "r²SCAN+U", "program": "dft", "energy_above_hull_meV_per_atom": 24, "band_gap_eV": 1.79, "magnetic_order": "antiferromagnetic"}, "notes_on_the_results": {"notes": ["The valence bands are as high at the zone-boundary point k = (0.5, 0.5, 0), to within 0.01 eV.", "The remaining notes are on the crystal's structure and ground state.", "Started from a learned potential's guess instead, DFT relaxes the crystal into another form, with space group P2_1/c and 12.16 Å³ per atom, which is 18 meV per atom lower.", "Another structure of this formula, one from the Materials Project in space group C2/c, lies 18 meV per atom below the crystal."]}, "run_times": {"this_property": ["HSE06 single point with band energies (40 atoms, 16 k-points, bands at 4 k-points, spin-polarised): 3.8 min on 32 vCPUs (Intel Xeon)."]}}